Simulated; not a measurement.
{"formula": "RbPbScF6", "space_group": "Imma", "property": "orbital make-up of the electronic states", "method": {"name": "r²SCAN, with Löwdin's projections of the states", "program": "our DFT code", "known_error": "In our tests on 61 crystals, our DFT code and VASP agreed within 0.05 eV on a centre and 1 point on a share nine times in ten, but another choice of orbitals often changes a share by 10 to 60% of itself, and typically moves a centre by 0.1 eV, or by 0.3 for an early metal's d and 0.7 for a metal's p."}, "notes": ["Our DFT code projects the states on free atoms' orbitals, made orthogonal by Löwdin's method, and our own script averages over energy, so counts and shares are approximate.", "A shell's centre is the mean energy of the middle 80% of its filled states, over all its element's atoms, and its marks are the means around their 10% and 90% points. Its count includes its share of the bonds, so a formally empty shell has one too.", "What a shell has below the lowest energy that is counted, as in the 2s bands of N, O and F, is left out, so its count can be short.", "Energies are from the valence-band top, and states are counted down to −12 eV, or −17 for Rb 4p and Pb 6s. A shell may have gaps between its marks, so its centre is a mean and needn't be a level. Weight in a distant band can pull a mark far out, and the centre too.", "The shares of the highest filled and the lowest empty state are means over any states that are degenerate with them. Those within 0.3 eV can differ, since a flatter band nearby can outweigh that state.", "The rest of the states lies in shells that aren't named, such as most elements' outer s, or in no orbital, as between the atoms. Most metals' empty p shells aren't projected on, so their neighbours' counts and shares take in part of that weight.", "The d shell of Sc is wide enough to take in part of the neighbours' states, so its weight in the filled states can be too high.", "These states are calculated without spin–orbit coupling, which would split Pb 6p and Rb 4p.", "The remaining notes are on the crystal's structure and ground state.", "The gap of a halide in r²SCAN is typically 25 to 35% too narrow, by our tests.", "With spin–orbit coupling a gap in r²SCAN is usually too narrow, so it needn't be nearer the real one than the gap without."], "structure": {"cell": {"a": 7.733, "b": 7.927, "c": 10.601}, "sites": [["Rb", "4e", 0, 0.25, 0.594], ["Pb", "4a", 0, 0, 0], ["Sc", "4c", 0.25, 0.25, 0.25], ["F", "4e", 0, 0.25, 0.1887], ["F", "4e", 0, 0.25, 0.8732], ["F", "16j", 0.2165, 0.0734, 0.3816]], "relaxed_in": "r²SCAN", "starting_structure": "a calculated one from the Alexandria database"}, "values": {"filled_shells": {"Rb 4p": {"electrons_per_atom": 6.0, "centre_eV": -8.16, "lower_mark_eV": -8.2, "upper_mark_eV": -8.1}, "Pb 6s": {"electrons_per_atom": 1.9, "centre_eV": -4.64, "lower_mark_eV": -6.5, "upper_mark_eV": -0.3}, "Pb 6p": {"electrons_per_atom": 0.6, "centre_eV": -3.33, "lower_mark_eV": -4.8, "upper_mark_eV": -2.3}, "Sc 3d": {"electrons_per_atom": 1.0, "centre_eV": -3.68, "lower_mark_eV": -5.5, "upper_mark_eV": -2.5}, "F 2p": {"electrons_per_atom": 5.6, "centre_eV": -2.75, "lower_mark_eV": -4.7, "upper_mark_eV": -1.7}}, "shares_within_0.3_eV_of_the_valence_band_top_percent": {"F 2p": 66, "Pb 6s": 31, "Sc 3d": 1, "Pb 6p": 1, "the rest": 2}, "shares_within_0.3_eV_of_the_conduction_band_bottom_percent": {"Pb 6p": 69, "Sc 3d": 12, "F 2p": 5, "the rest": 14}, "shares_of_the_highest_filled_state_percent": {"F 2p": 67, "Pb 6s": 32, "the rest": 1}, "shares_of_the_lowest_empty_state_percent": {"Pb 6p": 69, "Sc 3d": 11, "F 2p": 4, "the rest": 16}}, "ground_state": {"method": "r²SCAN", "program": "our DFT code", "energy_above_hull_meV_per_atom": 52, "magnetic_order": "none"}, "notes_on_the_results": {"notes": ["The highest energy at which Rb 4p holds most of the states is −8.03 eV, and the next band begins 1.45 eV above that."]}, "run_times": {"this_property": ["Our DFT code, r²SCAN single point with density of states (18 atoms, 5×5×5 k-mesh, 10×10×10 k-mesh for the density of states): 54 s on 16 vCPUs (Intel Xeon)."]}}